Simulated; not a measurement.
{"formula": "Ge3TeSe2", "space_group": "P2_1/m", "property": "band gap under pressure", "method": {"name": "r²SCAN+rVV10, from cells of slightly less and more volume with the shape and atoms relaxed, at 0 K", "program": "dft", "known_error": "In our tests of r²SCAN on nine mostly stiff crystals without moments, the gap's dE/d ln V was on average 1.0 eV from the measured one and its dE/dP 7 meV per GPa, though a soft crystal's error per GPa can be many times that."}, "notes": ["Its molecules, chains or layers are only weakly bound to one another, so the modulus, and any slope per GPa, is rough.", "The slopes leave out spin–orbit coupling, which can change them."], "caution": "Some of these results are doubtful; see the notes after them.", "structure": {"cell": {"a": 6.045, "b": 3.93, "c": 12.611, "beta": 96.72}, "sites": [["Ge", "2e", 0.1502, 0.25, 0.156], ["Ge", "2e", 0.2141, 0.25, 0.5104], ["Ge", "2e", 0.3569, 0.25, 0.838], ["Te", "2e", 0.5564, 0.25, 0.3721], ["Se", "2e", 0.7632, 0.25, 0.0467], ["Se", "2e", 0.9708, 0.25, 0.7276]], "relaxed_in": "r²SCAN+rVV10", "starting_structure": "a calculated one from the Alexandria database"}, "values": {"gap_slope_with_pressure_meV_per_GPa": -11.0, "gap_slope_with_log_volume_eV": 0.29, "least_direct_gap_slope_with_log_volume_eV": 1.65, "hydrostatic_bulk_modulus_GPa": 26.6}, "ground_state": {"method": "r²SCAN+rVV10", "program": "dft", "energy_above_hull_meV_per_atom": 76, "band_gap_eV": 0.26, "band_gap_with_spin_orbit_eV": 0.22, "magnetic_order": "none"}, "notes_on_the_results": {"notes": ["With 1% less and more volume (steps of 0.01 in ln V), and the shape and atoms relaxed, the pressure changes by +0.27 and −0.26 GPa, which is a bulk modulus of 26.6 GPa. Each 1% of volume changes a by 0.36%, b by 0.04% and c by 0.60%, and the angles too.", "The r²SCAN+rVV10 gap changes by −4 meV when squeezed and by +2 meV when stretched, so dE/d ln V is 0.29 eV and dE/dP is −11.0 meV per GPa.", "The least direct gap changes by −17 meV when squeezed and by +16 meV when stretched, so its dE/d ln V is 1.65 eV and its dE/dP is −62.0 meV per GPa.", "A slope of under 1 eV in the volume is within the method's error, so even its sign is unsure.", "The remaining notes are on the crystal's structure and ground state.", "The crystal's relaxation moved far from the starting structure.", "Another structure of this formula, one from OQMD in space group P3m1, lies 21 meV per atom below the crystal.", "In r²SCAN+rVV10, a gap as narrow as this crystal's is often half the real one, or less."]}, "run_times": {"this_property": ["r²SCAN+rVV10 relaxation in a fixed cell, 7 runs (12 atoms, 140 k-points): from 12 s (1 step) to 29 s (7 steps) on 16 vCPUs (AMD EPYC), summing to 2.6 min.", "r²SCAN+rVV10 single point with band energies, 3 runs (12 atoms, 80 k-points, bands at 150 k-points): 12 to 13 s each on 16 vCPUs (AMD EPYC), summing to 37 s.", "Together these used 51 vCPU-minutes."]}}